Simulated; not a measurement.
{"formula": "ZnCr2S4", "space_group": "Fd-3m", "property": "the thermal expansion, the Grüneisen parameter, and the volume and bulk modulus when warm", "method": {"name": "quasi-harmonic phonons, starting from the crystal as relaxed in r²SCAN", "program": "The DFT code; the learned potential PET-OMat", "settings": {"functional": "r2SCAN", "axes": false}, "run_in": "r²SCAN", "by_quantity": ["bulk modulus: r²SCAN, Reuss's bound at 300 K", "Grüneisen parameter, linear thermal expansion: r²SCAN, quasi-harmonic to first order, at 300 K", "heat capacity: r²SCAN, quasi-harmonic to first order, at constant pressure, with the electrons' part, if any, at 300 K", "mean linear thermal expansion: r²SCAN, quasi-harmonic to first order"], "in_general": "Phonons at a few wavevectors are calculated with the crystal pulled and pushed, after relaxing it in the chosen functional. Grüneisen's relation gives the expansion, at the volume of 0 K. Further anharmonicity and magnetic disorder are left out. For 50 simple crystals at 300 K, PBEsol and r²SCAN were typically 5–10% off measurement, and one time in ten a quarter off (Adachi, 2009; Corruccini and Gniewek, 1961; others). The DFT code gives the forces and stresses. Our own scripts take the compliance and the phonons by finite differences, and sum over the modes. Learned potentials, on structures that they relaxed, usually guide the choice of wavevectors and swelling.", "caveats": ["Learned potentials only chose its wavevectors and screened its stability.", "This first-order formula was chosen here over the full quasi-harmonic one because it matched measured expansions better, and this crystal may have been among those compared."]}, "values": {"mean_linear_thermal_expansion_at_300_K_by_r²SCAN_in_10⁻⁶/K": 7.8, "mean_linear_thermal_expansion_from_300_to_1000_K_by_r²SCAN_in_10⁻⁶/K": 8.6, "mean_Grüneisen_parameter_at_300_K_by_r²SCAN": 1.09, "thermal_pressure_coefficient_at_300_K_by_r²SCAN_in_MPa/K": 2.2, "Reuss_bulk_modulus_at_300_K_by_r²SCAN_in_GPa": "93.1 (and 96.4 at 0 K without vibrations)", "heat_capacity_at_constant_pressure_at_300_K_by_r²SCAN_in_J/(K·mol_of_atoms)": 22.1, "volume_at_300_K_with_vibrations_by_r²SCAN_in_Å³_per_atom": "18.04 (and 17.87 without them)", "mean_linear_thermal_expansion_at_300_K_in_the_full_quasi-harmonic_approximation_by_r²SCAN_in_10⁻⁶/K": 8.0, "share_of_the_positive_part_of_the_expansion_at_300_K_that_modes_with_a_negative_Grüneisen_parameter_cancel_by_r²SCAN_in_%": 1}, "structure": {"origin_choice": 2, "cell": {"a": 10.002}, "sites": [["Zn", "8a", 0.125, 0.125, 0.125], ["Cr", "16d", 0.5, 0.5, 0.5], ["S", "32e", 0.2596, 0.2596, 0.2596]], "relaxed_in": "r²SCAN", "starting_structure": "a measured one from the Crystallography Open Database"}, "notes_on_the_results": {"notes": ["Thermal expansion, quasi-harmonic to first order, in the DFT code with r²SCAN. The phonons are frozen waves at one special wavevector, in a supercell of 28 atoms, with the crystal pulled and pushed by up to 0.8%. The wavevectors were chosen by the learned potential PET-OMat, which gives 8.1 × 10⁻⁶/K for the mean coefficient, on a structure that the potential relaxed and DFT didn't. In our tests such a set typically missed a denser one's mean coefficient by 1%, and one time in ten by 4%.", "At 300 K the mean linear coefficient is 7.8 × 10⁻⁶/K. The mean coefficient is 3.0 at 100 K, 6.5 at 200 K, 8.3 at 400 K, 8.6 at 500 K, 8.8 at 700 K, 8.9 at 1000 K and 9.0 at 1300 K, and averages 8.6 from 300 to 1000 K. The modes and the stiffness are kept as at 0 K, so a real crystal's coefficient usually rises further when hot.", "At 300 K the coefficient is the mean Grüneisen parameter, 1.09, times the heat capacity, 2.03 J/(K cm³), over three times the bulk modulus, 94.5 GPa by Reuss's bound, all at the volume that zero-point motion gives at 0 K. The first two multiply to the thermal pressure coefficient, by which the pressure rises at fixed volume: 2.20 MPa/K. The full quasi-harmonic approximation, which lets the crystal soften as it swells and here, as a simplification, takes each frequency as a straight line in the strain, gives 8.0 × 10⁻⁶/K, and in insulators tends to overshoot.", "The lowest third of the modes, at 143 cm⁻¹ on average and with 34% of their kinetic energy on Cr, have a Grüneisen parameter of 0.60, and add 1.6 × 10⁻⁶/K to the mean coefficient. For the middle third (265 cm⁻¹, 68% on S) those are 1.26 and 3.0, and for the highest (342 cm⁻¹, 72% on S) 1.47 and 3.2. In our test, a finer set of wavevectors typically moved such a parameter by under 0.1, but by up to 0.4, and a frequency by up to 6%. Modes with a negative Grüneisen parameter cancel under 1% of what the rest adds.", "Zero-point motion changes the static crystal's volume by +0.54%, and warming to 300 K by a further +0.40%, which makes 18.04 Å³ per atom. That takes the bulk modulus from the static crystal's 96.4 GPa to 93.1. The heat capacity at 300 K is 21.9 J/(K·mol of atoms) at constant volume, and 22.1 at constant pressure.", "The calculated modes' frequencies follow, in cm⁻¹ at the volume of 0 K, with each one's Grüneisen parameter under an even pressure in brackets. At X: 2 × 95 (0.10), 2 × 113 (−0.16), 2 × 126 (1.37), 2 × 132 (1.19), 2 × 177 (0.95), 2 × 177 (0.28), 2 × 181 (0.50), 2 × 192 (1.51), 2 × 238 (0.70), 2 × 258 (0.98), 2 × 287 (1.48), 2 × 288 (1.17), 2 × 288 (1.41), 2 × 301 (1.58), 2 × 307 (1.16), 2 × 325 (1.38), 2 × 336 (1.89), 2 × 343 (1.24), 2 × 357 (1.55), 2 × 362 (1.62), 2 × 368 (1.48).", "In DFT the crystal is stable at the wavevectors that were calculated, near the volume that zero-point motion gives it, and hasn't been tested elsewhere. It is stable throughout the zone in the learned potential PET-OMat, on a structure that the potential relaxed and DFT didn't. Left out are defects, melting and other changes of phase, and any anharmonicity beyond the modes' shift with strain. The spins keep their order at 0 K, so what its loss does to the volume, which makes Invar and other magnets shrink, is left out too."], "on_the_method": {"caveats": ["The wavevectors were chosen by the learned potential PET-OMat, which gives 8.1 × 10⁻⁶/K for the mean coefficient, on a structure that the potential relaxed and DFT didn't. In our tests such a set typically missed a denser one's mean coefficient by 1%, and one time in ten by 4%.", "For the middle third (265 cm⁻¹, 68% on S) those are 1.26 and 3.0, and for the highest (342 cm⁻¹, 72% on S) 1.47 and 3.2. In our test, a finer set of wavevectors typically moved such a parameter by under 0.1, but by up to 0.4, and a frequency by up to 6%."]}}, "run_times": {"this_calculation": ["The learned potential PET-OMat, relaxation, and quasi-harmonic phonons in supercells (14-atom unit cell): 57 s on 4 vCPUs (AMD EPYC).", "r²SCAN single point, 8 runs (14 atoms, 6×6×6 k-mesh, spin-polarised): 26 to 37 s each on 4 vCPUs (Intel Xeon), summing to 4.5 min.", "r²SCAN single point, 8 runs (28 atoms, 96 k-points, spin-polarised): 1.9 to 4.0 min each on 16 vCPUs, summing to 20 min.", "Together these used 5.7 vCPU-hours."]}}